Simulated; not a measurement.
{"formula": "Mo2Cr21C6", "space_group": "Fm-3m", "property": "orbital make-up of the electronic states", "method": {"name": "r²SCAN, with Löwdin's projections of the states", "program": "our DFT code", "known_error": "In our tests on 61 crystals, our DFT code and VASP agreed within 0.05 eV on a centre and 1 point on a share nine times in ten, but another choice of orbitals often changes a share by 10 to 60% of itself, and typically moves a centre by 0.1 eV, or by 0.3 for an early metal's d and 0.7 for a metal's p."}, "notes": ["Our DFT code projects the states on free atoms' orbitals, made orthogonal by Löwdin's method, and our own script averages over energy, so counts and shares are approximate.", "A shell's centre is the mean energy of the middle 80% of its filled states, over all its element's atoms, and its marks are the means around their 10% and 90% points. Its count includes its share of the bonds, so a formally empty shell has one too.", "Energies are from the Fermi level, and states are counted down to −17 eV. A shell may have gaps between its marks, so its centre is a mean and needn't be a level. Weight in a distant band can pull a mark far out, and the centre too.", "Densities of states are of both spins, and are converged to about 5%, except beside narrow peaks and in dips. Those at the Fermi level are averaged over about 0.1 eV, so beside a steep edge they take in its tail.", "The rest of the states lies in shells that aren't named, such as most elements' outer s, or in no orbital, as between the atoms. Most metals' empty p shells aren't projected on, so their neighbours' counts and shares take in part of that weight.", "The remaining notes are on the crystal's structure and ground state.", "r²SCAN puts the magnetic metals Cr, Fe and Co too low in energy beside many of their compounds, so one that has been made can seem unstable, most of all where that element is among its competing phases.", "r²SCAN can give a metal moments that are too large, or that the real one lacks, and can choose the wrong order."], "caution": "The crystal's structure or ground state is in some doubt; see the notes after the results.", "structure": {"cell": {"a": 10.709}, "sites": [["Mo", "8c", 0.25, 0.25, 0.25], ["Cr", "4a", 0, 0, 0], ["Cr", "32f", 0.384, 0.384, 0.384], ["Cr", "48h", 0, 0.1703, 0.1703], ["C", "24e", 0.2732, 0, 0]], "relaxed_in": "r²SCAN", "starting_structure": "a calculated one from the Materials Project"}, "values": {"filled_shells": {"Mo 4d": {"electrons_per_atom": 5.2, "centre_eV": -2.57, "lower_mark_eV": -4.1, "upper_mark_eV": -0.7}, "Cr 3d": {"electrons_per_atom": 5.1, "centre_eV": -2.39, "lower_mark_eV": -5.2, "upper_mark_eV": -0.6}, "C 2p": {"electrons_per_atom": 3.4, "centre_eV": -4.99, "lower_mark_eV": -6.6, "upper_mark_eV": -2.4}}, "states_at_the_fermi_level_per_eV_per_atom": 0.65, "mean_states_per_eV_per_atom_in_ranges_from_the_fermi_level": {"−1.5 to 0 eV": 0.83, "−0.3 to 0 eV": 0.7, "0 to 0.3 eV": 0.72, "0 to 1.5 eV": 0.92}, "shares_at_the_fermi_level_percent": {"Cr 3d": 87, "Mo 4d": 4, "C 2p": 2, "the rest": 6}, "states_at_the_fermi_level_per_eV_per_atom_of_its_element": {"Mo 4d": 0.42, "Cr 3d": 0.79, "C 2p": 0.065}}, "ground_state": {"method": "r²SCAN", "program": "our DFT code", "energy_above_hull_meV_per_atom": 111, "magnetic_order": "ferrimagnetic", "kind_of_order_is_decided_in_this_method": false}, "notes_on_the_results": {"notes": ["Within 1.5 eV of the Fermi level the density of states, per eV and atom and averaged over about 0.1 eV, is highest (1.22) at +1.35 eV. Within 1.5 eV of the Fermi level it is lowest (0.63) at −0.05 eV.", "The remaining notes are on the crystal's structure and ground state.", "The magnetic order is undecided, since the lowest states are too close to rank with confidence.", "In its magnetic order, a distortion strains the crystal by up to 0.2% and shifts atoms by up to 0.05 Å, which is averaged out in the structure that is given."]}, "run_times": {"this_property": ["Our DFT code, r²SCAN single point with density of states (29 atoms, 252 k-points, 1,452-point k-mesh for the density of states, spin-polarised): 38 min on 16 vCPUs (AMD EPYC)."]}}